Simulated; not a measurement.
{"formula": "Ac2Sc2Ge2C", "space_group": "I4/mmm", "property": "plasma frequency and Fermi velocity", "method": {"name": "r²SCAN", "program": "The DFT code and BoltzTraP2 26.3.1", "known_error": "In our tests on 28 metals, its plasma frequencies missed the measured ones by 13% in the median and were mostly too high, most of all in the magnets Fe and FeSn, at 1.7 and 2.6 times the measured."}, "notes": ["BoltzTraP2 interpolated the bands from 14850 irreducible k-points. The sums over the Fermi surface are at 300 K, without spin–orbit coupling. The plasma frequency is Drude's, unscreened. All electrons are taken to have one mean free path λ, which isn't calculated. Correlations that make electrons heavier are left out."], "caution": "Some of these results are doubtful; see the notes after them.", "structure": {"cell": {"a": 4.55, "c": 16.662}, "sites": [["Ac", "4e", 0, 0, 0.1634], ["Sc", "4c", 0, 0.5, 0], ["Ge", "4e", 0, 0, 0.3805], ["C", "2a", 0, 0, 0]], "relaxed_in": "r²SCAN", "starting_structure": "a calculated one from the Alexandria database"}, "values": {"plasma_frequency_eV": 1.31, "rms_fermi_velocity_1e5_m_per_s": 4.83, "resistivity_times_mean_free_path_1e-16_ohm_m2": 147, "lowest_plasma_frequency_eV": 1.25, "highest_plasma_frequency_eV": 1.34, "resistivity_times_mean_free_path_along_best_axis_1e-16_ohm_m2": 143, "resistivity_times_mean_free_path_along_worst_axis_1e-16_ohm_m2": 155}, "ground_state": {"method": "r²SCAN", "program": "dft", "energy_above_hull_meV_per_atom": 0, "magnetic_order": "none"}, "notes_on_the_results": {"notes": ["The plasma frequency is 1.34 eV in the ab plane and 1.25 along c, with a root mean square of 1.31. On their own k-mesh, these sums have 0.070 states per eV and atom at the Fermi level.", "The resistivity times λ is 143 × 10⁻¹⁶ Ω m² in the ab plane and 155 along c, with a harmonic mean of 147.", "In this method it has few carriers, whose number rests on a slight overlap of the bands, so these figures are only rough."]}, "run_times": {"this_property": ["r²SCAN single point with band energies, 2 runs (7 atoms, 243 k-points): 7 s (bands at 48 k-points) and 10 s (bands at 117 k-points) on 4 vCPUs (AMD EPYC).", "r²SCAN single point with band energies, 16 runs (7 atoms, 243 k-points): from 10 s (bands at 320 k-points) to 2.5 min (bands at 2,970 k-points) on 16 vCPUs, summing to 13 min.", "BoltzTraP2, band interpolation and Boltzmann transport, 5 runs (7 atoms): from 2 s (4 bands, 48 irreducible k-points) to 23 s (5 bands, 1,885 irreducible k-points) on 4 vCPUs (Intel Xeon), summing to 36 s.", "BoltzTraP2, band interpolation and Boltzmann transport, 2 runs (7 atoms, 5 bands): 2.0 min (5,397 irreducible k-points) and 23 min (14,850 irreducible k-points) on 32 vCPUs.", "Together these used 17 vCPU-hours."]}}